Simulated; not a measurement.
{"formula": "Ca2CuGe6", "space_group": "Amm2", "property": "Bader charges", "method": {"name": "r²SCAN, with Bader's analysis of the density", "program": "our DFT code", "known_error": "In our tests on over 100 crystals, our DFT code's and VASP's mean charges of an element differed by 0.01 e in the median, and by about 0.3 e at most, in perchlorates, where our DFT code's match a calculation with all the electrons."}, "notes": ["Sites are numbered by element in the order of the structure's list, and are given only where an element's atoms differ by 0.05 e or more.", "A Bader charge is not an oxidation state: in a salt it's usually smaller, and in an alloy it also counts how the atoms share the space.", "Our own script averages the atoms' charges, and gives any maximum of the density on a bond between two like atoms of a non-metal or metalloid to those atoms.", "Electrons between the atoms, as in an electride, count as an atom's unless the density has a maximum there."], "values": {"mean_charges_e": {"Ca": 1.38, "Cu": -0.33, "Ge": -0.41}, "charges_of_unlike_sites_e": {"Ge1": -0.18, "Ge2": -0.22, "Ge3": -0.15, "Ge4": -0.23, "Ge5": -0.83, "Ge6": -0.83}, "mean_basin_volumes_Å3": {"Ca": 13.8, "Cu": 15.4, "Ge": 23.4}}, "structure": {"cell": {"a": 4.122, "b": 3.988, "c": 22.309}, "sites": [["Ca", "2a", 0, 0, 0], ["Ca", "2a", 0, 0, 0.333], ["Cu", "2b", 0.5, 0, 0.5557], ["Ge", "2a", 0, 0, 0.6144], ["Ge", "2a", 0, 0, 0.7253], ["Ge", "2b", 0.5, 0, 0.1156], ["Ge", "2b", 0.5, 0, 0.2264], ["Ge", "2b", 0.5, 0, 0.4494], ["Ge", "2b", 0.5, 0, 0.8836]], "relaxed_in": "r²SCAN", "starting_structure": "a calculated one from the Alexandria database"}, "ground_state": {"method": "r²SCAN", "program": "our DFT code", "energy_above_hull_meV_per_atom": 113, "magnetic_order": "none"}, "run_times": {"this_property": ["Our DFT code, r²SCAN single point with Bader charges (9 atoms, 560 k-points): 58 s on 4 vCPUs (AMD EPYC)."]}}